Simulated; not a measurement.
{"formula": "VIr", "space_group": "Cmmm", "property": "relaxed structure and ground state", "method": {"name": "PBE", "program": "VASP 6.6.1", "in_general": "The crystal is relaxed with density functional theory in VASP, a plane-wave PAW code, using PBE, a GGA functional, with spin. DFT starts from a learned potential's guess (PET-MAD or PET-OMat) where that lies near the starting structure, and from the starting structure too where the guess goes far. A few collinear magnetic orders are tried wherever a moment survives, and the relaxation keeps the starting symmetry unless such an order lowers it. All this is at 0 K, for perfectly ordered crystals, without zero-point energy, spin–orbit coupling, a Hubbard U or long-range dispersion forces. VASP gives the energies, forces and stresses, and our own optimiser moves the atoms and the cell, with the stress corrected for the finite cutoff."}, "values": {"volume_Å3_per_atom": 13.81, "density_g_per_cm3": 14.62, "formation_energy_eV_per_atom": -0.534, "band_gap_eV": 0.0, "magnetic_order": "none"}, "structure": {"cell": {"a": 5.82, "b": 6.75, "c": 2.813}, "sites": [["V", "4g", 0.2038, 0, 0], ["Ir", "4j", 0, 0.2842, 0.5]], "relaxed_in": "PBE", "starting_structure": "a measured one from the Crystallography Open Database", "before_relaxation": {"space_group": "Cmmm", "cell": {"a": 5.791, "b": 6.756, "c": 2.796}, "sites": [["V", "4g", 0.22, 0, 0], ["Ir", "4j", 0, 0.28, 0.5]]}}, "measured": ["Measured at an unlisted temperature: a = 5.791 Å, b = 6.756 Å and c = 2.796 Å (Giessen and Grant, Acta Crystallographica 18, 1080, 1965; COD 2310206). The relaxed volume is 1.0% larger. In the measured cell, the relaxed fractional coordinates put every atom within 0.10 Å of its measured place."], "notes_on_the_results": {"notes": ["Relaxed VIr: space group Cmmm, 4 atoms in the primitive cell, 13.81 Å³ per atom, 14.62 g/cm³", "Neighbours: V has 3 V (1 at 2.37 and 2 at 2.81 Å) and 8 Ir at 2.66 Å. Ir has 8 V at 2.66 Å and 5 Ir (2 at 2.81, 1 at 2.91 and 2 at 2.95 Å).", "Formation energy: −0.534 eV per atom, from bcc V (space group Im-3m) and fcc Ir (space group Fm-3m).", "Magnetism: no moments. No lower state came from starting with parallel or opposed spins.", "Band gap (PBE): none, so it is a metal. The density of states at the Fermi level, averaged over about 0.1 eV, is 0.65 per eV per atom."]}, "run_times": {"this_calculation": ["VASP, PBE single point, 9 runs (light settings): from 17 s (4 atoms, 80 k-points, spin-polarised) to 1.8 min (8 atoms, 6×6×6 k-mesh, spin-polarised) on 16 vCPUs, summing to 7.7 min.", "The learned potential PET-OMat, finite-difference Hessian to precondition DFT's relaxation, 2 runs (4 atoms): 9 to 12 s each on 4 vCPUs (AMD EPYC).", "VASP, PBE relaxation, 2 runs (4 atoms, 2 steps): 40 s (350 k-points) and 94 s (1,944 k-points) on 16 vCPUs.", "VASP, PBE single point with band energies (4 atoms, 784 k-points, bands at 347 k-points): 53 s on 16 vCPUs (AMD EPYC).", "Together these used 2.9 vCPU-hours."]}}